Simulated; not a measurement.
{"formula": "Bi2Te3", "space_group": "R-3m", "property": "the electronic and static permittivities, Born charges and optical vibrations at Γ", "method": {"name": "the dielectric response, starting from the crystal as relaxed in r²SCAN+D4", "program": "our DFT code", "run_in": "r²SCAN+D4", "as_run": ["Our DFT code calculated the response to a field by perturbation theory in r²SCAN, and the vibrations at Γ from displacements in r²SCAN+D4, for the relaxed crystal."], "by_quantity": ["birefringence: r²SCAN, of the electrons alone, at long wavelengths; in size", "electronic permittivity: r²SCAN", "refractive index: r²SCAN, of the electrons alone, at long wavelengths"], "in_general": "Perturbation theory gives the electronic permittivity and, except in most magnets, the Born charges. Where it can't take the ground state's functional, another stands in. Harmonic vibrations give the ions' part. Against measurements, r²SCAN's electronic permittivity was typically 5% off (HSE06's 2%), at worst 31% high or 66% low, and the top frequency 3%. Across 120 crystals, r²SCAN's static permittivity was typically 4% off below 20, and 21% above. Our DFT code gives the electrons' response and force constants. A repeat uses VASP. Our own scripts take slopes where runs give only forces or Berry phases, impose symmetry and sum rules, find the modes, and apply Gonze and Lee's formulas."}, "notes": ["Our DFT code calculated the response to a field by perturbation theory in r²SCAN, and the vibrations at Γ from displacements in r²SCAN+D4, for the relaxed crystal."], "caution": "Some of these results are doubtful; see the notes after them.", "structure": {"cell": {"a": 4.4, "c": 31.706}, "sites": [["Bi", "6c", 0, 0, 0.3978], ["Te", "3a", 0, 0, 0], ["Te", "6c", 0, 0, 0.215]], "relaxed_in": "r²SCAN+D4", "starting_structure": "a measured one from the Crystallography Open Database"}, "values": {"electronic_permittivity": "23.04 (in r²SCAN)", "static_permittivity": 73.9, "refractive_index": "4.8 (in r²SCAN)", "birefringence": "1.077 (in r²SCAN)", "lowest_optical_vibration_at_Γ_in_cm⁻¹": 38, "highest_vibration_at_Γ_without_the_longitudinal_shift_in_cm⁻¹": 146, "highest_vibration_at_Γ_with_the_longitudinal_shift_in_cm⁻¹": 146}, "notes_on_the_results": {"notes": ["Electronic permittivity ε∞, with the ions held: 26.34 in the plane of a and b and 16.44 along c, with a mean of 23.04. Well below the gap and above the vibrations, the mean gives a refractive index of 4.800, and the birefringence is 1.077, with the lower index for a field along c. In r²SCAN, whose gaps are usually too narrow, the least direct gap is only 0.76 eV, and spin–orbit coupling is left out, so the index and the figures that follow from it may be far off.", "Born charges in e, as means over directions: Bi +5.83 (principal values +2.85, +7.33 and +7.33), Te1 −5.17 (principal values −5.78, −5.78 and −3.95), Te2 −3.25 (principal values −4.43, −4.43 and −0.88).", "Static permittivity, with the ions free and the cell held: 101 in the plane of a and b and 20.5 along c, with a mean of 73.9. Of the 50.9 that the ions add to the mean, 48.7 comes from the vibration at 63 cm⁻¹ (kinetic energy 56% Te and 44% Bi). The polar vibrations' mean frequency, weighted by what each adds and taken over inverse squares, is 64 cm⁻¹.", "Optical vibrations at Γ, without the longitudinal shift, in cm⁻¹: 38 (×2), 60, 63* (×2), 102* (×2), 108 (×2), 110*, 136*, 146. Those marked * are infrared-active. The lowest one's kinetic energy is 72% Bi and 28% Te, and the highest one's 54% Te and 46% Bi. With the field that a long polar wave brings, the polar vibrations reach 144 cm⁻¹ at most, so the highest frequency is still the 146 of one that isn't polar."], "on_the_method": {"caveats": ["In r²SCAN, whose gaps are usually too narrow, the least direct gap is only 0.76 eV, and spin–orbit coupling is left out, so the index and the figures that follow from it may be far off."]}}, "run_times": {"this_calculation": ["Our DFT code, r²SCAN+D4 finite-difference Γ-point phonons with their ground state (5 atoms, 338 k-points): 53 s on 16 vCPUs (Intel Xeon).", "Our DFT code, r²SCAN DFPT permittivity and Born charges with their ground state (5 atoms, 338 k-points, 4,096-point k-mesh for the field's response in a reduced basis): 12 min on 32 vCPUs (AMD EPYC).", "Together these used 6.4 vCPU-hours."]}}